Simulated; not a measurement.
{"formula": "Hg2UCl5", "space_group": "I4/mmm", "property": "Bader charges", "method": {"name": "r²SCAN+rVV10, with Bader's analysis of the density", "program": "our DFT code", "known_error": "In our tests on over 100 crystals, our DFT code's and VASP's mean charges of an element differed by 0.01 e in the median, and by about 0.3 e at most, in perchlorates, where our DFT code's match a calculation with all the electrons."}, "notes": ["Sites are numbered by element in the order of the structure's list, and are given only where an element's atoms differ by 0.05 e or more.", "A Bader charge is not an oxidation state: in a salt it's usually smaller, and in an alloy it also counts how the atoms share the space.", "Our own script averages the atoms' charges, and gives any maximum of the density on a bond between two like atoms of a non-metal or metalloid to those atoms.", "Electrons between the atoms, as in an electride, count as an atom's unless the density has a maximum there.", "The values leave out spin–orbit coupling.", "The remaining notes are on the crystal's structure and ground state.", "A partly filled 5f shell has several states in r²SCAN, and a calculation can end in one that is up to 0.1 eV per atom above the lowest, with another gap and another ranking of the magnetic orders. In our tests against measurement, r²SCAN bound uranium's fluorides and chlorides too strongly, by 0.06 to 0.24 eV per atom, and most at its highest valences.", "The ground state's moments on uranium are the spins alone, without the orbital moments that spin–orbit coupling brings. The real moments on uranium, and their order, may be quite different, or they may vanish.", "r²SCAN+rVV10 can give a metal moments that are too large, or that the real one lacks, and can choose the wrong order."], "caution": "The crystal's structure or ground state is in some doubt; see the notes after the results.", "values": {"mean_charges_e": {"Hg": 0.26, "U": 2.42, "Cl": -0.59}, "charges_of_unlike_sites_e": {"Cl1": -0.65, "Cl2": -0.58}, "mean_basin_volumes_Å3": {"Hg": 34.3, "U": 18.4, "Cl": 32.0}}, "structure": {"cell": {"a": 9.548, "c": 5.47}, "sites": [["Hg", "4d", 0, 0.5, 0.25], ["U", "2a", 0, 0, 0], ["Cl", "2b", 0, 0, 0.5], ["Cl", "8h", 0.1865, 0.1865, 0]], "relaxed_in": "r²SCAN+rVV10", "starting_structure": "a calculated one from the Alexandria database"}, "ground_state": {"method": "r²SCAN+rVV10", "program": "our DFT code", "energy_above_hull_meV_per_atom": 88, "magnetic_order": "ferromagnetic", "kind_of_order_is_decided_in_this_method": false}, "notes_on_the_results": {"notes": ["The remaining notes are on the crystal's structure and ground state.", "The magnetic order is undecided, since the lowest states are too close to rank with confidence.", "r²SCAN puts the filled 5f levels of uranium too high and the empty ones too low, which can close a gap, and then makes its magnetic order unreliable. Such salts are usually insulators, so the real crystal may well have a gap."]}, "run_times": {"this_property": ["Our DFT code, r²SCAN+rVV10 single point with Bader charges (8 atoms, 360 k-points, spin-polarised): 46 s on 16 vCPUs (Intel Xeon)."]}}